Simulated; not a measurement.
{"material": "amorphous SiO₂/largely crystalline HfO₂ with an oxide layer of 50% Eu and 50% Lu, at 10.9×10¹⁴ cations/cm²", "family": "thinner and thicker dipole layers between amorphous silica and largely crystalline hafnia", "design": {"dopant": "Eu", "codopant": "Lu", "share": 50, "cations": 12}, "added_cations_1e14_per_cm2": {"Eu": 5.44, "Lu": 5.44}, "method": "Learned potentials made this structure. NEP89 quenched the two films, and PET-MAD relaxed them, and then, with every mass set to 25 u, melted the middle of the stack at 5000 K, held it at 3200 K for 4.5 ps, cooled it to 1400 K in 9 ps and then to 100 K, and relaxed it. r²SCAN in VASP at 420 eV (PAW, Γ point, dipole correction) then relaxed it for up to 12 steps, towards 0.12 eV/Å. Atoms tagged 0 stayed where the potentials put them, and those tagged 2 moved as one body. A threshold shift is the vacuum step of a blank, which is the same stack with a layer of HfO₂, less this stack's. The learned potential is poor for open 4f shells, so it melted Y in place of Eu, and only the DFT relaxation tells the two apart. There Eu is trivalent, with its 4f electrons held in the core, so their levels are left out of the gap. Our DFT code has no PAW file of Eu, Gd or Yb with 4f in the core, so VASP calculated these cells. The undoped ones are our DFT code's. The blank's layer has as many cations as this one. What HSE06 adds to the blank is taken from a blank with eight. No cell was tested for whether bonds still join the silica to the hafnia.", "check_against_measurements": "At this dose the method failed its check. With La, Al and Y, mean shifts from the blank were 0.37 V off, where predicting no shift gives 0.29, though the three came out in the measured order. From the stack with no layer, which wasn't the check's zero, they were 0.20 V off. The measured values were interpolated or scaled from other doses, and the other elements and quantities are unchecked at this one. No measured shift was compared for Eu. No measured shift was compared for Lu.", "limits": "There is no silicon channel, gate metal or fixed charge, and the layer was put at the interface by hand. The potentials have no explicit long-range electrostatics. PET-MAD's energies favour large dipoles more than r²SCAN's do, so it probably exaggerates differences between layers. The slab's free faces can set its gap. The melt's height is fixed by an assumed volume for each oxide, which the added thickness mostly repeats.", "note": "This is one small glass. Its step scatters from glass to glass by 0.6 to 1.2 V, depending on the layer, so only the mean of many is a prediction. A state's shares are of its weight inside VASP's PAW spheres, and another division would give other shares.", "zero_of_the_shifts": "The blank only adds HfO₂ to HfO₂, which should shift nothing, yet its vacuum step lies 0.41 ± 0.05 V from that of the stack with no layer, for an unknown cause. So the zero of these shifts is unsure by about that much, and those from the blank were mostly more negative than the measured ones.", "threshold_shift_of_all_cells_V": {"mean": -0.545, "standard_error": 0.083, "cells": 128, "mean_from_the_stack_with_no_layer": -0.135}, "r2SCAN": {"vacuum_step_hafnia_less_silica_eV": -1.125, "slab_gap_eV": 4.074, "highest_filled_state_shares": {"O": 0.88, "Si": 0.0, "Hf": 0.01, "Lu": 0.05, "Eu": 0.06}, "lowest_empty_state_shares": {"O": 0.14, "Si": 0.0, "Hf": 0.86, "Lu": 0.0, "Eu": 0.0}, "threshold_shift_V": -0.532, "largest_force_left_eV_per_angstrom": 0.404, "dopants": {"Eu": {"effective_coordination_number": 4.9, "oxygen_bond_angstrom": 2.273, "share_of_its_oxygens_on_Si": 0.26, "share_of_its_oxygens_on_Hf": 0.59}, "Lu": {"effective_coordination_number": 5.59, "oxygen_bond_angstrom": 2.189, "share_of_its_oxygens_on_Si": 0.17, "share_of_its_oxygens_on_Hf": 0.76}}, "Si_O_Si_bridges": 44, "oxygens_on_one_Si": 8, "O_O_bonds": 0}, "structure_from_the_learned_potentials": {"cell_angstrom": [10.5, 10.5, 30.0], "elements": "O O O O O O O O Si O Si O O O Si O Si O O Si O Si O O Si Si Si O O O Si O O O Si O Si O O O Si O O O O O O O O Si Si Si Si O Si O O O O Si O O Si O Si O Si O O O Si Si Hf O O Hf Hf O O O O Hf O O O O O Hf O Hf O O O O Hf O O Hf O Hf O Hf O O O O O O Hf O O O O Hf Hf Hf O Hf O O Hf O O O Hf O Hf O O O Hf Hf O O Hf O Hf O O O Hf O Hf O Lu O O Lu O Lu O Eu Lu Eu O Eu O O O O O O O O O O O Lu Eu O O Eu Lu Eu", "tags": "001010101101101100101000000111100101010101101000101000101111001110101011212122221212212111121121211212122211222212112122112122122122112111121211111111111111111111111111111111", "positions_angstrom": [[5.346, 7.885, 5.323], [6.791, 5.822, 5.724], [7.484, 10.339, 10.467], [0.037, 2.566, 6.539], [5.65, 6.071, 11.727], [3.437, 4.273, 7.958], [7.856, 6.539, 12.35], [1.665, 0.792, 5.571], [6.211, 9.44, 10.811], [7.959, 2.184, 9.922], [1.586, 2.216, 6.333], [7.312, 5.275, 9.732], [1.589, 9.748, 9.944], [2.336, 8.826, 7.07], [8.19, 0.687, 9.261], [1.758, 3.545, 9.752], [7.77, 0.373, 6.172], [4.191, 5.452, 5.7], [7.534, 3.994, 11.918], [1.474, 7.513, 7.546], [5.978, 1.961, 11.718], [8.383, 5.905, 5.993], [7.542, 0.557, 7.767], [5.347, 9.317, 7.52], [9.937, 8.491, 5.783], [5.214, 8.133, 8.634], [2.143, 9.734, 5.708], [0.845, 5.441, 11.577], [6.342, 8.75, 12.295], [3.894, 8.268, 9.588], [0.052, 9.888, 10.518], [5.153, 6.782, 7.719], [8.458, 3.424, 7.859], [0.514, 8.625, 13.805], [2.932, 2.97, 8.773], [4.899, 10.39, 10.76], [5.375, 6.476, 6.122], [0.106, 1.907, 13.974], [8.534, 5.994, 7.618], [2.305, 8.135, 11.819], [9.028, 3.075, 6.361], [8.458, 1.658, 12.49], [9.867, 4.73, 9.594], [8.937, 9.77, 5.873], [2.909, 9.751, 14.122], [9.098, 7.178, 5.247], [3.725, 9.862, 5.267], [1.899, 6.135, 6.766], [9.72, 0.184, 9.321], [8.52, 4.809, 8.729], [6.305, 7.18, 12.776], [2.922, 4.879, 6.527], [5.168, 9.394, 5.891], [10.449, 7.977, 7.238], [10.166, 1.763, 12.465], [0.84, 8.941, 5.004], [6.372, 8.234, 9.732], [0.153, 0.4, 11.792], [9.968, 8.486, 11.017], [0.549, 4.214, 10.608], [6.382, 10.398, 5.458], [2.355, 1.893, 7.72], [2.381, 8.346, 10.167], [4.078, 2.255, 9.72], [7.483, 2.457, 11.435], [8.192, 1.866, 5.664], [4.5, 1.465, 11.098], [2.261, 3.598, 5.735], [1.647, 7.273, 9.154], [8.988, 4.465, 5.509], [2.106, 8.538, 13.435], [7.09, 5.408, 11.315], [3.913, 2.388, 24.571], [9.285, 3.641, 16.736], [2.624, 4.141, 24.941], [8.143, 9.296, 20.906], [1.248, 4.14, 23.471], [0.126, 9.39, 23.174], [7.905, 5.883, 22.98], [7.9, 9.385, 22.98], [4.282, 9.799, 19.789], [3.91, 9.388, 24.571], [9.35, 0.396, 20.71], [5.379, 5.889, 23.173], [5.064, 7.638, 24.992], [6.717, 4.152, 21.406], [2.652, 9.388, 22.988], [8.28, 2.402, 20.746], [3.386, 4.433, 19.857], [1.951, 6.036, 15.815], [6.893, 2.513, 19.306], [7.87, 7.637, 24.932], [9.107, 4.308, 20.55], [9.262, 6.066, 18.124], [1.247, 7.641, 23.472], [10.409, 3.011, 11.501], [2.619, 0.638, 24.942], [2.602, 9.205, 20.801], [1.366, 7.676, 21.431], [3.916, 5.888, 24.569], [0.001, 5.869, 14.789], [6.499, 4.14, 23.466], [6.388, 0.692, 17.541], [10.31, 7.641, 24.996], [5.066, 4.139, 24.993], [2.622, 7.641, 24.944], [5.387, 10.192, 14.762], [1.402, 4.065, 21.401], [9.158, 9.388, 24.563], [2.656, 5.892, 22.987], [0.128, 2.39, 23.175], [5.374, 9.39, 23.176], [3.644, 7.349, 20.406], [9.16, 2.389, 24.564], [7.475, 9.446, 17.162], [5.737, 0.686, 19.469], [5.062, 0.639, 24.995], [2.528, 2.494, 20.756], [7.868, 0.641, 24.928], [10.309, 0.639, 24.992], [0.025, 7.625, 18.759], [9.162, 7.599, 20.433], [7.871, 4.141, 24.941], [6.715, 7.689, 21.363], [6.492, 0.64, 23.463], [7.902, 2.397, 22.98], [0.153, 0.595, 18.954], [0.131, 5.891, 23.18], [10.313, 4.138, 24.994], [1.769, 0.642, 21.225], [1.245, 0.64, 23.47], [9.16, 5.887, 24.566], [1.04, 5.993, 19.353], [1.288, 4.427, 17.021], [6.494, 7.64, 23.462], [1.257, 9.296, 19.303], [2.32, 5.892, 20.838], [5.256, 3.962, 17.502], [4.294, 2.072, 19.85], [2.654, 2.386, 22.989], [8.972, 5.877, 16.142], [5.376, 2.39, 23.175], [7.892, 5.927, 20.827], [0.821, 7.609, 16.866], [10.324, 4.19, 18.694], [6.955, 9.378, 19.274], [3.675, 6.816, 16.731], [5.461, 4.082, 19.685], [9.364, 9.366, 18.172], [5.166, 5.456, 15.885], [6.776, 0.657, 21.258], [7.132, 2.863, 16.848], [10.28, 9.277, 15.844], [5.368, 7.78, 19.205], [2.608, 1.908, 16.027], [3.906, 1.323, 14.425], [5.861, 8.279, 17.054], [2.684, 7.25, 14.272], [5.688, 7.067, 14.238], [3.334, 4.566, 15.426], [6.531, 5.91, 19.364], [1.535, 2.299, 19.008], [3.512, 1.633, 12.315], [9.442, 2.212, 19.07], [6.105, 2.305, 14.978], [8.553, 7.891, 16.02], [8.393, 0.021, 15.66], [0.483, 2.477, 15.908], [10.204, 6.93, 12.524], [7.241, 5.032, 15.816], [0.304, 0.642, 16.96], [3.124, 3.337, 17.483], [4.398, 8.451, 15.356], [7.103, 0.674, 14.121]]}, "structure_after_r2SCAN": {"cell_angstrom": [10.5, 10.5, 30.0], "elements": "O O O O O O O O Si O Si O O O Si O Si O O Si O Si O O Si Si Si O O O Si O O O Si O Si O O O Si O O O O O O O O Si Si Si Si O Si O O O O Si O O Si O Si O Si O O O Si Si Hf O O Hf Hf O O O O Hf O O O O O Hf O Hf O O O O Hf O O Hf O Hf O Hf O O O O O O Hf O O O O Hf Hf Hf O Hf O O Hf O O O Hf O Hf O O O Hf Hf O O Hf O Hf O O O Hf O Hf O Lu O O Lu O Lu O Eu Lu Eu O Eu O O O O O O O O O O O Lu Eu O O Eu Lu Eu", "tags": "001010101101101100101000000111100101010101101000101000101111001110101011212122221212212111121121211212122211222212112122112122122122112111121211111111111111111111111111111111", "positions_angstrom": [[5.346, 7.885, 5.323], [6.791, 5.822, 5.724], [7.616, 10.325, 10.45], [0.037, 2.566, 6.539], [5.621, 6.123, 11.618], [3.437, 4.273, 7.958], [7.848, 6.536, 12.247], [1.665, 0.792, 5.571], [6.316, 9.439, 10.696], [7.975, 2.197, 9.911], [1.586, 2.216, 6.333], [7.272, 5.226, 9.684], [1.655, 9.752, 9.859], [2.336, 8.826, 7.07], [8.25, 0.724, 9.228], [1.739, 3.499, 9.73], [7.77, 0.373, 6.172], [4.191, 5.452, 5.7], [7.433, 3.994, 11.902], [1.474, 7.513, 7.546], [5.977, 1.894, 11.648], [8.383, 5.905, 5.993], [7.542, 0.557, 7.767], [5.347, 9.317, 7.52], [9.937, 8.491, 5.783], [5.214, 8.133, 8.634], [2.143, 9.734, 5.708], [1.025, 5.495, 11.469], [6.401, 8.77, 12.202], [3.928, 8.223, 9.605], [0.116, 9.937, 10.41], [5.153, 6.782, 7.719], [8.458, 3.424, 7.859], [0.617, 8.635, 13.719], [2.932, 2.97, 8.773], [5.012, 10.373, 10.54], [5.375, 6.476, 6.122], [0.156, 1.794, 13.909], [8.534, 5.994, 7.618], [2.347, 8.124, 11.763], [9.028, 3.075, 6.361], [8.512, 1.702, 12.421], [9.852, 4.761, 9.625], [8.937, 9.77, 5.873], [3.044, 9.716, 14.028], [9.098, 7.178, 5.247], [3.725, 9.862, 5.267], [1.899, 6.135, 6.766], [9.786, 0.232, 9.206], [8.52, 4.809, 8.729], [6.308, 7.191, 12.681], [2.922, 4.879, 6.527], [5.168, 9.394, 5.891], [10.449, 7.977, 7.238], [10.203, 1.798, 12.399], [0.84, 8.941, 5.004], [6.452, 8.217, 9.647], [0.205, 0.487, 11.643], [10.012, 8.55, 10.926], [0.592, 4.252, 10.585], [6.382, 10.398, 5.458], [2.355, 1.893, 7.72], [2.403, 8.332, 10.131], [4.14, 2.274, 9.625], [7.465, 2.458, 11.423], [8.192, 1.866, 5.664], [4.541, 1.407, 10.946], [2.261, 3.598, 5.735], [1.659, 7.259, 9.138], [8.988, 4.465, 5.509], [2.207, 8.526, 13.365], [7.044, 5.398, 11.256], [4.068, 2.219, 24.228], [9.498, 3.578, 16.504], [2.779, 3.972, 24.598], [8.273, 9.138, 20.584], [1.402, 3.971, 23.128], [0.28, 9.221, 22.831], [8.06, 5.714, 22.637], [8.055, 9.216, 22.636], [4.376, 9.654, 19.456], [4.065, 9.219, 24.228], [9.472, 0.242, 20.432], [5.533, 5.72, 22.83], [5.219, 7.469, 24.649], [6.886, 3.973, 21.09], [2.806, 9.219, 22.645], [8.438, 2.233, 20.448], [3.635, 4.31, 19.652], [2.143, 5.972, 15.703], [7.067, 2.28, 19.017], [8.024, 7.468, 24.589], [9.262, 4.142, 20.267], [9.423, 5.949, 17.918], [1.402, 7.472, 23.129], [10.441, 3.132, 11.562], [2.774, 0.469, 24.599], [2.748, 9.047, 20.503], [1.463, 7.512, 21.086], [4.07, 5.719, 24.226], [0.201, 5.797, 14.611], [6.654, 3.971, 23.123], [6.477, 0.454, 17.268], [10.465, 7.472, 24.653], [5.221, 3.97, 24.65], [2.776, 7.472, 24.601], [5.54, 10.002, 14.691], [1.564, 3.906, 21.072], [9.313, 9.219, 24.22], [2.81, 5.723, 22.644], [0.283, 2.222, 22.832], [5.529, 9.221, 22.833], [3.786, 7.234, 20.275], [9.315, 2.22, 24.221], [7.633, 9.223, 16.937], [5.866, 0.505, 19.167], [5.216, 0.47, 24.652], [2.717, 2.356, 20.451], [8.023, 0.472, 24.585], [10.463, 0.47, 24.649], [0.198, 7.476, 18.592], [9.308, 7.44, 20.202], [8.026, 3.973, 24.598], [6.866, 7.514, 21.039], [6.646, 0.471, 23.12], [8.057, 2.228, 22.637], [0.363, 0.482, 18.794], [0.286, 5.722, 22.836], [10.468, 3.969, 24.651], [1.881, 0.513, 20.871], [1.4, 0.471, 23.127], [9.315, 5.718, 24.223], [1.234, 5.811, 19.049], [1.463, 4.311, 16.762], [6.649, 7.471, 23.119], [1.415, 9.153, 19.025], [2.48, 5.731, 20.547], [5.556, 3.843, 17.234], [4.441, 1.934, 19.467], [2.808, 2.217, 22.646], [9.169, 5.753, 15.926], [5.53, 2.221, 22.832], [8.078, 5.764, 20.5], [0.95, 7.495, 16.697], [10.482, 4.066, 18.448], [7.06, 9.193, 18.98], [3.756, 6.825, 16.77], [5.688, 3.874, 19.381], [9.501, 9.189, 17.979], [5.483, 5.6, 15.939], [6.899, 0.458, 20.958], [7.372, 2.671, 16.502], [10.449, 9.182, 15.746], [5.452, 7.557, 18.916], [2.788, 1.868, 15.742], [4.158, 1.27, 14.18], [6.109, 7.926, 16.744], [2.794, 7.242, 14.204], [5.714, 7.074, 14.136], [3.684, 4.678, 15.331], [6.718, 5.71, 19.055], [1.696, 2.213, 18.736], [3.47, 1.465, 12.096], [9.635, 2.071, 18.795], [6.389, 2.027, 14.639], [8.744, 7.773, 15.762], [8.588, -0.098, 15.548], [0.679, 2.329, 15.77], [10.269, 6.918, 12.437], [7.45, 4.95, 15.485], [0.548, 0.491, 16.808], [3.374, 3.278, 17.225], [4.428, 8.406, 15.31], [7.335, 0.253, 13.854]]}, "run_times": ["melt and quench of 2 cells with the learned potential PET-MAD, 64 runs (174 atoms): 2,977 to 5,186 s each on 4 vCPUs (AMD EPYC, Intel Xeon).", "r²SCAN relaxation in VASP, 128 runs (174 atoms): 2,202 to 7,858 s each on 16 vCPUs (AMD EPYC, Intel Xeon).", "HSE06 single point in VASP, 4 runs (174 atoms): 1,638 to 2,605 s each on 16 vCPUs (AMD EPYC, Intel Xeon)."]}